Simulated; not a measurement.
{"formula": "Y2Ni3IrGe4", "space_group": "P-4m2", "property": "electric field gradients and quadrupole couplings", "method": {"name": "r²SCAN", "program": "our DFT code", "known_error": "These runs use our DFT code's usual PAW data, as the ground state did."}, "notes": ["The gradients are for atoms at rest. Vzz is the tensor's principal value of largest size. A coupling is the size of eQVzz/h, for the isotope's tabulated quadrupole moment Q (Stone, IAEA, INDC(NDS)-0833, 2021). A site's number counts its element's sites in the structure's order.", "Spin–orbit coupling is left out, which can move the gradients at and beside Ir. In our tests it moved some heavy elements' by next to nothing, and Bi's in Bi₂Se₃ by over half.", "The gradients are those of the magnetic state, whose order, uneven filling of the orbitals or slight distortion can give a site a gradient or an asymmetry that the structure's symmetry forbids. Where it makes a site's atoms differ, the largest is given. An NQR line leaves out the hyperfine field of that order, which would split it."], "caution": "Some of these results are doubtful; see the notes after them.", "values": {"sites": {"Y": {"Vzz_1e21_V_per_m2": 1.11, "asymmetry": 0.99}, "Ni1": {"Vzz_1e21_V_per_m2": -2.2, "asymmetry": 0.0, "isotope": "61Ni", "quadrupole_coupling_size_MHz": 8.64, "highest_NQR_line_MHz": 4.32}, "Ni2": {"Vzz_1e21_V_per_m2": -1.17, "asymmetry": 0.43, "isotope": "61Ni", "quadrupole_coupling_size_MHz": 4.56, "highest_NQR_line_MHz": 2.35}, "Ir": {"Vzz_1e21_V_per_m2": -8.21, "asymmetry": 0.0, "Vzz_axis": "along c", "isotope": "191Ir", "quadrupole_coupling_size_MHz": 162, "highest_NQR_line_MHz": 81.0}, "Ge1": {"Vzz_1e21_V_per_m2": -8.92, "asymmetry": 0.0, "isotope": "73Ge", "quadrupole_coupling_size_MHz": 42.3, "highest_NQR_line_MHz": 7.05}, "Ge2": {"Vzz_1e21_V_per_m2": -8.6, "asymmetry": 0.0, "isotope": "73Ge", "quadrupole_coupling_size_MHz": 40.8, "highest_NQR_line_MHz": 6.8}, "Ge3": {"Vzz_1e21_V_per_m2": 4.36, "asymmetry": 0.33, "isotope": "73Ge", "quadrupole_coupling_size_MHz": 20.7, "highest_NQR_line_MHz": 3.41}}}, "structure": {"cell": {"a": 4.056, "c": 9.808}, "sites": [["Y", "2g", 0, 0.5, 0.2563], ["Ni", "1a", 0, 0, 0], ["Ni", "2g", 0, 0.5, 0.6232], ["Ir", "1b", 0.5, 0.5, 0], ["Ge", "1c", 0.5, 0.5, 0.5], ["Ge", "1d", 0, 0, 0.5], ["Ge", "2g", 0, 0.5, 0.8599]], "relaxed_in": "r²SCAN", "starting_structure": "a calculated one from the Alexandria database"}, "ground_state": {"method": "r²SCAN", "program": "our DFT code", "energy_above_hull_meV_per_atom": 15, "magnetic_order": "antiferromagnetic", "kind_of_order_is_decided_in_this_method": false}, "notes_on_the_results": {"notes": ["By Löwdin's projections in our DFT code, Ir's d orbitals hold 8.10 electrons, and dxy + dx²−y² − (dxz + dyz)/2 − dz² is −0.08, with z along the axis of Vzz. These counts move charge from anions to cations, so they compare only between sites with like neighbours, and to about 0.03 electron. A positive imbalance makes Vzz more positive, but uneven p orbitals, which aren't counted, often outweigh it.", "The gradient at Ir is less sure than the known error says.", "The gradient at Ni1 and Ni2 is less sure than the known error says. In our repeats of gradients over 0.3 × 10²¹ V/m² that passed our other checks, our DFT code's and VASP's sizes differed by over a quarter at 17 of 48 sites of Ni, against 4% of the sites of most other elements.", "At Y, Ni1, Ni2, Ge1, Ge2 and Ge3, a coarser mesh of k-points may change the gradient by up to a quarter, or by 0.04 × 10²¹ V/m² where it is small.", "Where the asymmetry is near 1, Vzz's sign and axis say little.", "The remaining notes are on the crystal's structure and ground state.", "The magnetic order is undecided, since the lowest states are too close to rank with confidence. DFT often gives a metal weak moments that the real one lacks, so this one's may not be real."]}, "run_times": {"this_property": ["Our DFT code, r²SCAN single point with electric field gradients (20 atoms, 576 k-points, spin-polarised): 88 s on 16 vCPUs (AMD EPYC).", "Our DFT code, r²SCAN single point with electric field gradients on a coarser k-mesh as a check (20 atoms, 294 k-points, spin-polarised): 9.4 min on 4 vCPUs (Intel Xeon).", "Our DFT code, r²SCAN single point (20 atoms, 288 k-points, spin-polarised): 1.8 min on 16 vCPUs (AMD EPYC).", "Together these used 90 vCPU-minutes."]}}